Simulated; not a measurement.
{"formula": "BaSr4Au2O8", "space_group": "I4/mmm", "property": "phonon spectrum", "method": {"name": "harmonic phonons by finite displacements in r²SCAN", "program": "The DFT code for the forces and phonopy 4.13 for the interpolation, with our own scripts for the force constants and sums", "known_error": "In our tests of r²SCAN on insulators without moments, the highest optical frequency at Γ, without any longitudinal shift, was typically 1.3% from the measured one (91 crystals) and the entropy at 298 K 1.2% (62), with nine in ten within about 6 and 4%, but one soft polar mode was 30% too low."}, "notes": ["The force constants are from frozen waves at 4 distinct wavevectors, on a superlattice that is at least 13 Å across.", "The LO–TO splitting is from Born charges and ε∞ found by perturbation theory with r²SCAN.", "The optical frequencies at Γ are without the shift of the longitudinal modes.", "The sums over the modes are given whether or not the crystal survives to each temperature, and leave out anharmonicity and thermal expansion.", "An instability between the calculated wavevectors could be missed, as could a weak one to a uniform strain.", "The Debye temperature is that of a Debye spectrum with the same mean frequency, and can lie far from the usual one, which rests on the sound waves.", "The dispersion's lines are in the reciprocal axes of the conventional cell, and run from Γ up to the wave that doubles the primitive cell. A point with * is interpolated, which is least sure for the lowest branches, and can make a real mode imaginary. At ζ = 0 the longitudinal modes have their shift for that direction.", "Wavevectors q are in the reciprocal axes of the conventional cell. After ≡ comes the shortest equivalent one.", "The values leave out spin–orbit coupling.", "The remaining notes are on the crystal's structure and ground state.", "In our tests on compounds of Rh, Ir, Pd, Pt or Au with oxygen or a halogen, the gap in r²SCAN was typically 30 to 50% narrower than HSE06's, which may itself be too wide."], "structure": {"cell": {"a": 8.434, "c": 6.584}, "sites": [["Ba", "2a", 0, 0, 0], ["Sr", "8h", 0.2784, 0.2784, 0], ["Au", "4d", 0, 0.5, 0.25], ["O", "16n", 0, 0.2603, 0.2432]], "relaxed_in": "r²SCAN", "starting_structure": "a calculated one, made by putting other elements into a structure from the Materials Project or the Crystallography Open Database and relaxing it with the learned potential PET-OMat"}, "values": {"has_imaginary_modes": false, "highest_frequency_cm-1": 634, "optical_frequencies_at_gamma_cm-1": [44, 68, 93, 93, 93, 95, 102, 113, 113, 114, 142, 145, 145, 151, 171, 171, 177, 177, 215, 225, 225, 251, 264, 279, 324, 324, 327, 328, 328, 339, 339, 345, 354, 433, 530, 532, 532, 534, 534, 553, 558, 602], "highest_longitudinal_frequency_at_gamma_cm-1": 625, "frequencies_at_zone_boundary_cm-1": {"q = (1/2, 1/2, 0)": [33, 45, 53, 54, 83, 89, 90, 96, 100, 107, 116, 117, 122, 138, 146, 155, 158, 168, 171, 175, 187, 193, 223, 225, 234, 268, 283, 298, 320, 323, 334, 342, 346, 351, 373, 402, 413, 496, 510, 541, 542, 555, 569, 591, 634], "q = (1/2, 0, 1/2)": [59, 65, 69, 76, 82, 85, 100, 100, 110, 115, 122, 134, 135, 137, 144, 150, 153, 155, 159, 161, 177, 222, 233, 257, 258, 273, 283, 308, 310, 325, 330, 331, 332, 371, 376, 385, 387, 524, 530, 531, 543, 558, 568, 577, 597], "q = (0, 0, 1) ≡ (1, 0, 0)": [64, 64, 74, 81, 84, 84, 100, 100, 109, 110, 112, 112, 113, 126, 126, 153, 153, 172, 178, 180, 185, 198, 198, 207, 255, 283, 285, 290, 290, 303, 341, 347, 347, 350, 387, 387, 413, 523, 535, 535, 545, 545, 575, 583, 586]}, "dispersion_cm-1": {"(ζ, 0, 0)": {"ζ = 0": [0, 0, 0, 44, 68, 93, 93, 95, 97, 102, 113, 113, 114, 142, 145, 151, 157, 171, 171, 177, 210, 215, 225, 225, 251, 264, 279, 324, 324, 327, 328, 332, 339, 345, 354, 366, 433, 530, 532, 532, 534, 553, 558, 602, 625], "ζ = 1/2*": [35, 57, 65, 70, 82, 83, 90, 100, 100, 103, 106, 109, 126, 130, 137, 145, 158, 172, 173, 184, 195, 210, 210, 221, 233, 270, 283, 310, 312, 323, 333, 337, 342, 345, 383, 387, 415, 514, 530, 534, 536, 550, 571, 592, 620], "ζ = 1": [64, 64, 74, 81, 84, 84, 100, 100, 109, 110, 112, 112, 113, 126, 126, 153, 153, 172, 178, 180, 185, 198, 198, 207, 255, 283, 285, 290, 290, 303, 341, 347, 347, 350, 387, 387, 413, 523, 535, 535, 545, 545, 575, 583, 586]}, "(ζ, ζ, 0)": {"ζ = 0": [0, 0, 0, 44, 68, 93, 93, 95, 97, 102, 113, 113, 114, 142, 145, 151, 157, 171, 171, 177, 210, 215, 225, 225, 251, 264, 279, 324, 324, 327, 328, 332, 339, 345, 354, 366, 433, 530, 532, 532, 534, 553, 558, 602, 625], "ζ = 1/4*": [22, 25, 52, 66, 71, 88, 89, 95, 100, 104, 108, 115, 122, 135, 138, 152, 161, 173, 175, 175, 196, 210, 224, 224, 242, 261, 281, 310, 323, 328, 330, 336, 340, 350, 364, 381, 427, 512, 518, 537, 540, 554, 566, 596, 630], "ζ = 1/2": [33, 45, 53, 54, 83, 89, 90, 96, 100, 107, 116, 117, 122, 138, 146, 155, 158, 168, 171, 175, 187, 193, 223, 225, 234, 268, 283, 298, 320, 323, 334, 342, 346, 351, 373, 402, 413, 496, 510, 541, 542, 555, 569, 591, 634]}, "(0, 0, ζ)": {"ζ = 0": [0, 0, 0, 44, 68, 93, 93, 93, 98, 102, 113, 113, 136, 142, 145, 145, 151, 171, 171, 177, 177, 215, 225, 225, 251, 264, 324, 324, 327, 328, 328, 339, 339, 345, 354, 406, 433, 530, 532, 532, 534, 534, 555, 558, 602], "ζ = 1/2*": [44, 44, 76, 79, 91, 98, 98, 99, 106, 115, 115, 127, 127, 134, 145, 145, 159, 164, 164, 167, 171, 200, 255, 255, 263, 280, 280, 297, 312, 320, 328, 338, 338, 360, 360, 390, 413, 529, 533, 533, 543, 543, 562, 573, 592], "ζ = 1": [64, 64, 74, 81, 84, 84, 100, 100, 109, 110, 112, 112, 113, 126, 126, 153, 153, 172, 178, 180, 185, 198, 198, 207, 255, 283, 285, 290, 290, 303, 341, 347, 347, 350, 387, 387, 413, 523, 535, 535, 545, 545, 575, 583, 586]}}, "density_of_states": {"bin_width_cm-1": 40, "percent_of_modes": [1, 8, 16, 13, 9, 6, 4, 8, 10, 6, 2, 0, 2, 9, 5, 2]}, "mean_frequency_cm-1": 263, "mean_frequency_by_element_cm-1": {"Ba": 108, "Sr": 135, "Au": 148, "O": 375}, "debye_temperature_of_the_mean_frequency_K": 505, "widest_gap_cm-1": 63, "branch_groups": [{"branches": 37, "range_cm-1": [0, 433], "kinetic_energy_percent": {"O": 45, "Sr": 32, "Au": 15}}, {"branches": 8, "range_cm-1": [496, 634], "kinetic_energy_percent": {"O": 94}}], "zero_point_energy_meV_per_atom": 48.9, "vibrational_free_energy_meV_per_atom": {"50 K": 48, "100 K": 46, "200 K": 31, "298 K": 8, "600 K": -103, "1000 K": -308}, "vibrational_entropy_J_per_K_mol_atoms": {"50 K": 2.8, "100 K": 8.5, "200 K": 18.9, "298 K": 26.8, "600 K": 42.7, "1000 K": 55.1}, "isochoric_heat_capacity_J_per_K_mol_atoms": {"50 K": 5.4, "100 K": 11.5, "200 K": 18.2, "298 K": 21.2, "600 K": 23.9, "1000 K": 24.5}, "isochoric_specific_heat_at_298_K_J_per_g_K": 0.315, "mean_on_site_force_constant_N_per_m": {"Ba": 112, "Sr": 110, "Au": 445, "O": 151}, "rms_displacement_along_one_axis_at_298_K_Å": {"Ba": 0.089, "Sr": 0.094, "Au": 0.072, "O": 0.095}, "rms_displacement_along_one_axis_at_0_K_Å": {"Ba": 0.037, "Sr": 0.042, "Au": 0.029, "O": 0.059}, "rms_displacement_by_axis_at_298_K_Å": {"Ba": {"c": 0.101, "perpendicular to c": 0.083}, "Sr": {"c": 0.088, "perpendicular to c": 0.097}, "Au": {"c": 0.074, "perpendicular to c": 0.07}, "O": {"c": 0.098, "perpendicular to c": 0.094}}}, "ground_state": {"method": "r²SCAN", "program": "dft", "energy_above_hull_meV_per_atom": 0, "magnetic_order": "none"}, "notes_on_the_results": {"notes": ["The zone's boundary is listed only where a wave doubles the cell. The softest mode there has 45% of its kinetic energy on Au, 40% on Sr and 15% on O, and moves the atoms mostly perpendicular to c. Sr moves furthest."]}, "run_times": {"this_property": ["r²SCAN single point, 37 runs: from 13 s (15 atoms, 128 k-points) to 38 s (30 atoms, 64 k-points) on 16 vCPUs (AMD EPYC), summing to 15 min.", "r²SCAN DFPT permittivity and Born charges with their ground state (15 atoms, 4×4×4 k-mesh, further k-points of its own for the field's response): 28 s on 16 vCPUs (AMD EPYC).", "phonopy, phonon spectrum and thermal properties from given force constants (15 atoms): 5 s on 4 vCPUs (AMD EPYC).", "phonopy, phonon density of states from given force constants (15 atoms): 3 s on 4 vCPUs (AMD EPYC).", "phonopy, phonon dispersion from given force constants (15 atoms): 2 s on 4 vCPUs (AMD EPYC).", "Together these used 4.1 vCPU-hours."]}}